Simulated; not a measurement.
{"formula": "ZnS", "space_group": "P3m1", "property": "point defect", "of": {"defect": "F on S's site", "site": ["S", "1a", 0, 0, 0.3442]}, "method": {"name": "HSE06 supercell at one k-point, with the atoms held where r²SCAN left them after a search in PBEsol, and corrected for its size", "program": "VASP 6.6.1, with our DFT code for the band gap and the permittivities, and pydefect 0.10.1 for the correction"}, "notes": ["Only the nearest neighbours are listed, so longer bonds may be left out.", "The remaining notes are on the crystal's structure and ground state.", "The gap in r²SCAN is typically 20 to 30% too narrow, by our tests."], "caution": "Some of these results are doubtful; see the notes after them.", "values": {"host_band_gap_eV": 3.38, "stable_charges": [1, -1], "transition_levels": [{"charges": "+1/-1", "above_valence_band_eV": 2.62, "below_conduction_band_eV": 0.77}]}, "structure": {"cell": {"a": 3.81, "c": 24.91}, "sites": [["Zn", "1a", 0, 0, 0], ["Zn", "1a", 0, 0, 0.2504], ["Zn", "1a", 0, 0, 0.6253], ["Zn", "1b", "1/3", "2/3", 0.1251], ["Zn", "1b", "1/3", "2/3", 0.3755], ["Zn", "1b", "1/3", "2/3", 0.7502], ["Zn", "1c", "2/3", "1/3", 0.5004], ["Zn", "1c", "2/3", "1/3", 0.8751], ["S", "1a", 0, 0, 0.0937], ["S", "1a", 0, 0, 0.3442], ["S", "1a", 0, 0, 0.719], ["S", "1b", "1/3", "2/3", 0.2189], ["S", "1b", "1/3", "2/3", 0.4691], ["S", "1b", "1/3", "2/3", 0.8439], ["S", "1c", "2/3", "1/3", 0.594], ["S", "1c", "2/3", "1/3", 0.9688]], "relaxed_in": "r²SCAN", "starting_structure": "a calculated one from the Materials Project"}, "ground_state": {"method": "r²SCAN", "program": "our DFT code", "energy_above_hull_meV_per_atom": 0, "magnetic_order": "none"}, "notes_on_the_results": {"notes": ["Charges from +1 to −1 were calculated, in a supercell of 112 atoms whose images lie 10.1 Å apart. There, at one mean-value k-point, away from Γ, VASP relaxed 15 defect structures with PBEsol, and then, with r²SCAN, the best at each charge that the defect held. A relaxation stops, often at its first step in the second functional, once it is predicted to gain under 4 meV more in the first or 8 meV in the second, and that gain is counted. One that runs out of steps may have up to 50 meV left. The size correction (after Kumagai and Oba) uses a static permittivity of 8.5 to 8.6 by axis. Of three sites it is on the one that is lowest at a charge of +1, by 0.03 and 0.05 eV in PBEsol. Its other charges were started only there, and on another site its levels may differ. Of the eight sites that S has, only three were calculated.", "VASP then ran HSE06 on four of the defect's structures and on the perfect cell, with the atoms held. Those are the states that were stable in r²SCAN or might become so, and the hybrid hasn't tested any other charge. The valence-band top is the perfect cell's highest level, moved by r²SCAN's step from its k-point to the true top, and the gap of 3.4 eV is HSE06's by our DFT code.", "As the Fermi level rises through the gap, the defect's charge goes from +1 to −1. (+1/−1) lies 2.62 eV above the valence-band top and 0.77 eV below the conduction-band bottom. It takes more than one electron at once (negative U), and there the charge 0 lies 0.31 eV higher.", "Counting from the valence-band top, the study from r²SCAN's energies, in the same gap, has (+1/−1) at 2.53 eV.", "At a charge of +1, it has 2 Zn at 2.08 Å, where S had 4 Zn at 2.33 Å (of which 2 Zn are now 2.74 to 3.19 Å away), and lies 0.4 Å off the site. At a charge of −1, it has 2 Zn at 1.98 Å, where S had 4 Zn at 2.33 Å (of which 2 Zn are now 2.67 to 2.93 Å away), and lies 1.2 Å off the site, and one Zn atom has moved 0.8 Å towards the defect's site.", "HSE06 often makes so wide a gap too narrow, by a few tenths of an eV or, in the widest, by over 2 eV, so levels may lie further from one edge or both than is given, and one just inside the true gap may be missed.", "Another form of this crystal is 1 meV per atom lower, so this one may be unstable to a distortion that this supercell can't hold."], "on_the_method": {"known_error": "Twenty donors' levels were 0.13 eV from measured ones on average, but the eight deeper than 0.1 eV were 0.3 off and the worst 1.2."}}, "run_times": {"this_property": ["Our DFT code, r²SCAN single point (16 atoms, 36 k-points): 10 s on 4 vCPUs (AMD EPYC).", "Our DFT code, HSE06 single point (16 atoms, 36 k-points): 42 s on 16 vCPUs (AMD EPYC).", "Our DFT code, r²SCAN single point with band energies (16 atoms, 144 k-points, bands at 4 k-points): 22 s on 4 vCPUs (AMD EPYC).", "Our DFT code, r²SCAN DFPT Γ-point phonons, permittivity and Born charges with their ground state (16 atoms, 98 k-points, further k-points of its own for the field's response): 89 s on 16 vCPUs (AMD EPYC).", "pydefect, finite-size charge corrections, 25 runs: 2 to 5 s each on 4 vCPUs, summing to 69 s.", "Its runs, timed or not, include those on the perfect crystal, and the semilocal search for the defect's structures."]}}